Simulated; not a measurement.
{"formula": "Rh2HfAl", "space_group": "Fm-3m", "property": "orbital make-up of the electronic states", "method": {"name": "r²SCAN, with Löwdin's projections of the states", "program": "our DFT code", "known_error": "In our tests on 61 crystals, our DFT code and VASP agreed within 0.05 eV on a centre and 1 point on a share nine times in ten, but another choice of orbitals often changes a share by 10 to 60% of itself, and typically moves a centre by 0.1 eV, or by 0.3 for an early metal's d and 0.7 for a metal's p."}, "notes": ["Our DFT code projects the states on free atoms' orbitals, made orthogonal by Löwdin's method, and our own script averages over energy, so counts and shares are approximate.", "A shell's centre is the mean energy of the middle 80% of its filled states, over all its element's atoms, and its marks are the means around their 10% and 90% points. Its count includes its share of the bonds, so a formally empty shell has one too.", "Energies are from the Fermi level, and states are counted down to −12 eV, or −17 for Hf 5d and Al 3p. A shell may have gaps between its marks, so its centre is a mean and needn't be a level. Weight in a distant band can pull a mark far out, and the centre too.", "Densities of states are of both spins, and are converged to about 5%, except beside narrow peaks and in dips. Those at the Fermi level are averaged over about 0.1 eV, so beside a steep edge they take in its tail.", "The rest of the states lies in shells that aren't named, such as most elements' outer s, or in no orbital, as between the atoms. Most metals' empty p shells aren't projected on, so their neighbours' counts and shares take in part of that weight.", "These states are calculated without spin–orbit coupling, which would split Hf 5d."], "caution": "The crystal's structure or ground state is in some doubt; see the notes after the results.", "structure": {"cell": {"a": 6.262}, "sites": [["Rh", "8c", 0.25, 0.25, 0.25], ["Hf", "4a", 0, 0, 0], ["Al", "4b", 0.5, 0.5, 0.5]], "relaxed_in": "r²SCAN", "starting_structure": "a calculated one from the Materials Project"}, "values": {"filled_shells": {"Rh 4d": {"electrons_per_atom": 8.3, "centre_eV": -3.48, "lower_mark_eV": -5.2, "upper_mark_eV": -1.9}, "Hf 5d": {"electrons_per_atom": 2.9, "centre_eV": -3.72, "lower_mark_eV": -6.3, "upper_mark_eV": -1.2}, "Al 3p": {"electrons_per_atom": 2.2, "centre_eV": -3.99, "lower_mark_eV": -6.2, "upper_mark_eV": -1.0}}, "states_at_the_fermi_level_per_eV_per_atom": 0.71, "mean_states_per_eV_per_atom_in_ranges_from_the_fermi_level": {"−1.5 to 0 eV": 0.27, "−0.3 to 0 eV": 0.58, "0 to 0.3 eV": 0.73, "0 to 1.5 eV": 0.58}, "shares_at_the_fermi_level_percent": {"Rh 4d": 59, "Al 3p": 16, "Hf 5d": 15, "the rest": 10}, "states_at_the_fermi_level_per_eV_per_atom_of_its_element": {"Rh 4d": 0.85, "Hf 5d": 0.42, "Al 3p": 0.46}}, "ground_state": {"method": "r²SCAN", "program": "our DFT code", "energy_above_hull_meV_per_atom": 20, "magnetic_order": "ferromagnetic", "kind_of_order_is_decided_in_this_method": false}, "notes_on_the_results": {"notes": ["Within 1.5 eV of the Fermi level the density of states, per eV and atom and averaged over about 0.1 eV, is highest (0.76) at +0.10 eV. It stays above half of that from −0.28 to +1.43 eV. Within 1.5 eV of the Fermi level it is lowest (0.057) at −0.80 eV.", "The remaining notes are on the crystal's structure and ground state.", "The crystal lies 20 meV per atom above another structure of this formula, one from OQMD in space group I4/mmm.", "The magnetic order is undecided, since the lowest states are too close to rank with confidence. DFT often gives a metal weak moments that the real one lacks, so this one's may not be real.", "The moments vanish in a run with spin–orbit coupling, so the magnetic order that is given may exist only without it."]}, "run_times": {"this_property": ["Our DFT code, r²SCAN single point with density of states, 2 runs (4 atoms, 18×18×18 k-mesh for the density of states, spin-polarised): 30 s (10×10×10 k-mesh) and 45 s (15×15×15 k-mesh) on 4 vCPUs (AMD EPYC)."]}}